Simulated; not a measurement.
{"reaction": "SnH3(iBu) → SnH3 + iBu", "what": "Loss of iBu from trihydrido(isobutyl)tin as a radical, in the gas", "ligands": {"iBu": "isobutyl"}, "about": "Each species is calculated as one uncharged molecule in vacuum, in its lowest form found, whatever its form in a real solid, liquid or vapour. Molecules are chosen to fill series, and some have never been made.", "series": ["Loss of iBu from MH3(iBu) as a radical, in the gas", "Loss of X from SnH3X as a radical, in the gas", "Loss of iBu from Sn(iBu)Z3 as a radical, in the gas"], "method": {"program": "The DFT code, in Gaussian basis sets, with all electrons and scalar relativity (X2C).", "structures": "Shapes, conformers and spins were searched with the learned potential OrbMol-v2. The lowest few of each spin were then relaxed in PBE0-D3(BJ), which also gave the harmonic vibrations. That used x2c-TZVPPall on C and H, and the energies' basis on other atoms.", "energies": "Single points on those structures, each with a search for lower electronic states, in x2c-TZVPPall (quadruple zeta from K on) with added diffuse functions, and with no counterpoise correction. Open shells are unrestricted, and so is a singlet where that lowers it. Each species has the spin that is lowest in ωB97M-V, which is the main method. ωB97M(2) is a double hybrid.", "CCSD(T)": "On restricted Hartree–Fock orbitals, in x2c-TZVPPall, plus MP2's change on going to x2c-QZVPPall with added diffuse functions. Hf to Hg instead have cc-pwCVTZ-PP and cc-pwCVQZ-PP, with core potentials. The valence is correlated, with any shells just under it, and the rest is frozen. It isn't extrapolated to a complete basis.", "thermal_terms": "An ideal gas at 1 bar, of rigid rotors with PBE0-D3(BJ)'s unscaled harmonic vibrations. The entropy of modes under about 100 cm⁻¹ is damped by Grimme's formula. Only one conformer counts, so entropies and free energies of floppy molecules are rough. All the methods share these terms, and the spin–orbit shift.", "charges_and_bond_orders": "Intrinsic charges and spin populations come from the DFT code's own form of intrinsic atomic orbitals, and bond orders are Wiberg–Mayer indices in similar orbitals.", "spin_orbit_coupling": "Its shift is that of self-consistent two-component PBE0, in a triple-zeta basis with spin–orbit core potentials on heavy atoms. A light degenerate radical has its first-order lowering instead, and a free F, Cl or Br atom has its hydride's shift plus that lowering (an atom's from the DFT code's built-in PBE atom)."}, "check_against_measurements": "On 36 measured main-group bond enthalpies (nearly all to H, halogens or alkyls, and none of them to Ga or In), ωB97M-V is off by a mean of 10 kJ/mol (3.1%), and passes the marks that were set beforehand. Its changes between like molecules are 18% off, and 40 of the 40 clear ones have the right sign. The other methods' mean errors are PBE0-D3(BJ) 4.7% on 39, r²SCAN-D4 5.4% on 39, ωB97M(2) 3.3%, CCSD(T) 3.3% on 38. Cases that the two ωB97M functionals were probably fitted to don't count for those.", "check_of_the_search": "Of 139 random reactions that were searched again, with 2.5 times the effort and other random starts, 0 of 263 species and 2 of 32 saddles came out over 4 kJ/mol lower. The largest fall in a barrier was 41 kJ/mol (13%). The reaction enthalpies moved by a mean of 0.1 kJ/mol (0.04%). That leaves out 1 whose repeat hadn't ended.", "products_less_reactants": {"enthalpy_at_298_K_kJ_per_mol": {"ωB97M-V": 273.6, "PBE0-D3(BJ)": 264.0, "r²SCAN-D4": 246.1, "ωB97M(2)": 280.3, "CCSD(T)": 277.7}, "agreement": "The 5 values agree on its sign. They span 34 kJ/mol, or 12% of ωB97M-V's.", "its_parts_kJ_per_mol": {"ωB97M-V electronic energy": 288.7, "spin–orbit shift": -0.3, "PBE0-D3(BJ) zero-point energy": -19.0, "heating to 298 K": 4.2}, "PBE0-D3(BJ)_entropy_at_298_K_J_per_mol_K": 170, "ωB97M-V_Gibbs_energy_at_1_bar_kJ_per_mol": {"298 K": 223, "500 K": 187, "700 K": 152}, "D3(BJ)_dispersion's_part_of_PBE0's_value_kJ_per_mol": 10.8}, "the_broken_bond_in_PBE0-D3(BJ)": {"ligand": "iBu", "distances_Å": {"Sn–C": 2.154}, "bond_order": 0.91, "relaxed_force_constant_N_per_m": 206, "ligand's_intrinsic_charge_e": -0.23, "ligand's_Bader_charge_e": -0.33, "electronic_energy_to_part_the_unrelaxed_fragments_kJ_per_mol": 311, "their_relaxation_afterwards_kJ_per_mol": {"the rest": 0, "the ligand": -33}}, "ceilings_on_the_rate": {"method": "A rough ceiling, as no path was searched: the equilibrium constant, times the rate at which the two products would rejoin if every collision of hard spheres 5 Å across did so, and at most kT/h. A barrier to rejoining, a change of spin or the need to line up makes the real rate lower, perhaps by powers of ten. It's the forward rate alone, in the high-pressure limit, so a small molecule at a reactor's pressure can be far slower, and a surface far faster. The rates aren't checked against measurements, and an error of 10 kJ/mol changes one 8-fold at 300 °C. The methods share their entropies, whose error can be tenfold too, and isn't in the spread.", "200 °C": {"log10_of_the_rate_per_s": {"ωB97M-V": -11.4, "PBE0-D3(BJ)": -10.4, "r²SCAN-D4": -8.4, "ωB97M(2)": -12.2, "CCSD(T)": -11.9}, "spread_across_methods_in_powers_of_ten": 3.8, "in_ωB97M-V": {"set_by": "the products' parting", "ΔH_kJ_per_mol": 273, "log10_of_the_prefactor_of_exp(−ΔH/RT)_per_s": 18.8}}, "300 °C": {"log10_of_the_rate_per_s": {"ωB97M-V": -6.1, "PBE0-D3(BJ)": -5.3, "r²SCAN-D4": -3.6, "ωB97M(2)": -6.8, "CCSD(T)": -6.5}, "spread_across_methods_in_powers_of_ten": 3.1, "in_ωB97M-V": {"set_by": "the products' parting", "ΔH_kJ_per_mol": 273, "log10_of_the_prefactor_of_exp(−ΔH/RT)_per_s": 18.7}}, "400 °C": {"log10_of_the_rate_per_s": {"ωB97M-V": -2.4, "PBE0-D3(BJ)": -1.7, "r²SCAN-D4": -0.3, "ωB97M(2)": -3.0, "CCSD(T)": -2.8}, "spread_across_methods_in_powers_of_ten": 2.7, "in_ωB97M-V": {"set_by": "the products' parting", "ΔH_kJ_per_mol": 272, "log10_of_the_prefactor_of_exp(−ΔH/RT)_per_s": 18.7}}}, "species": [{"species": "SnH3(iBu)", "name": "trihydrido(isobutyl)tin", "formula": "C4H12Sn", "spin": "singlet", "starts_relaxed": {"by the learned potential": 24, "by DFT, until clearly higher": 3}, "in_PBE0-D3(BJ)": {"bonds_to_the_centre": [{"ligand": "H", "count": 3, "distances_Å": {"Sn–H": 1.712}, "bond_order": 0.95, "relaxed_force_constant_N_per_m": 215, "ligand's_intrinsic_charge_e": -0.15}, {"ligand": "iBu", "count": 1, "distances_Å": {"Sn–C": 2.154}, "bond_order": 0.91, "relaxed_force_constant_N_per_m": 206, "ligand's_intrinsic_charge_e": -0.23}], "angles_degrees": {"C–Sn–H": [109, 110, 112], "H–Sn–H": [108, 109]}, "centre's_charge_e": {"intrinsic": 0.67, "Bader": 1.42}, "dipole_moment_D": 1.04, "highest_filled_level_eV": -7.8, "orbital_gap_eV": 7.54, "zero_point_energy_kJ_per_mol": 371.3, "entropy_at_298_K_J_per_mol_K": 384, "strongest_harmonic_infrared_bands_[cm⁻¹,km/mol]": [[688, 221], [721, 68], [1923, 490], [3106, 59], [3118, 78]], "atoms_Å": "Sn 0.000 0.000 0.000; H -1.424 -0.381 -0.871; H 0.151 -1.102 1.301; H 1.344 -0.189 -1.047; C -0.572 3.105 -1.468; C 0.365 3.084 -0.270; C 0.419 4.457 0.390; C -0.039 2.020 0.747; H -1.599 3.305 -1.149; H -0.574 2.154 -2.006; H -0.286 3.883 -2.178; H 1.372 2.846 -0.633; H 0.745 5.224 -0.317; H -0.569 4.743 0.761; H 1.108 4.463 1.237; H -1.049 2.217 1.118; H 0.626 2.047 1.614"}}, {"species": "SnH3", "name": "tin trihydride", "formula": "H3Sn", "spin": "doublet", "⟨S²⟩_in_ωB97M-V": 0.751, "starts_relaxed": {"by the learned potential": 16, "by DFT, until clearly higher": 3}, "in_PBE0-D3(BJ)": {"bonds_to_the_centre": [{"ligand": "H", "count": 3, "distances_Å": {"Sn–H": 1.716}, "bond_order": 0.96, "relaxed_force_constant_N_per_m": 209, "ligand's_intrinsic_charge_e": -0.13}], "angles_degrees": {"H–Sn–H": [110]}, "centre's_charge_e": {"intrinsic": 0.38, "Bader": 1.01}, "centre's_intrinsic_spin_population": 0.93, "dipole_moment_D": 0.27, "highest_filled_level_eV": -6.13, "orbital_gap_eV": 3.09, "zero_point_energy_kJ_per_mol": 46.1, "entropy_at_298_K_J_per_mol_K": 240, "strongest_harmonic_infrared_bands_[cm⁻¹,km/mol]": [[632, 93], [697, 132], [1870, 29], [1907, 440]], "atoms_Å": "Sn 0.000 0.000 0.000; H 1.246 -0.914 -0.747; H 0.474 1.646 0.113; H -0.314 -0.622 1.568"}}, {"species": "iBu", "name": "isobutyl radical", "formula": "C4H9", "smiles": "[CH2]C(C)C", "spin": "doublet", "⟨S²⟩_in_ωB97M-V": 0.753}], "run_times": ["search over shapes, conformers and spins, with the learned potential OrbMol-v2, 3 runs (4 to 17 atoms): 18 to 66 s each on 4 vCPUs (AMD EPYC).", "PBE0-D3(BJ) relaxations and vibrations, in the DFT code (17 atoms): 266 s on 8 vCPUs (AMD EPYC).", "single points in four functionals, with PBE0's charges and bond orders, in the DFT code (17 atoms): 102 s on 8 vCPUs (AMD EPYC).", "PBE0-D3(BJ) relaxations and vibrations, in the DFT code, 2 runs (4 to 13 atoms): 40 to 43 s each on 4 vCPUs (AMD EPYC).", "single points in four functionals, with PBE0's charges and bond orders, in the DFT code, 2 runs (4 to 13 atoms): 15 to 35 s each on 4 vCPUs (AMD EPYC).", "PBE0 single points without and with spin–orbit coupling, in the DFT code, 3 runs (4 to 17 atoms): 5 to 27 s each on 4 vCPUs (AMD EPYC).", "CCSD(T) in a triple-zeta basis, and MP2 in a quadruple-zeta one, in the DFT code (17 atoms): 99 s on 16 vCPUs (AMD EPYC).", "CCSD(T) in a triple-zeta basis, and MP2 in a quadruple-zeta one, in the DFT code (4 atoms): 10 s on 4 vCPUs (AMD EPYC).", "CCSD(T) in a triple-zeta basis, and MP2 in a quadruple-zeta one, in the DFT code (13 atoms): 80 s on 8 vCPUs (AMD EPYC).", "PBE0-D3(BJ) single points of the two unrelaxed fragments, in the DFT code (4 atoms): 9 s on 4 vCPUs (AMD EPYC)."]}